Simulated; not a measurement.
{"formula": "As2SeS2", "space_group": "P2_1/c", "property": "point defect", "of": {"defect": "Ge on As's site", "site": ["As", "4e", 0.288, 0.673, 0.9832]}, "method": {"name": "r²SCAN+rVV10 supercell at one k-point, searched from several starting structures in PBEsol, corrected for its size, and set against HSE06's band edges", "program": "VASP 6.6.1, with our DFT code for the band edges and the permittivity, and pydefect 0.10.1 for the correction"}, "notes": ["Only the nearest neighbours are listed, so longer bonds may be left out.", "The remaining notes are on the crystal's structure and ground state.", "The gap in r²SCAN+rVV10 is typically 20 to 30% too narrow, by our tests."], "caution": "Some of these results are doubtful; see the notes after them.", "structure": {"cell": {"a": 4.483, "b": 9.459, "c": 11.922, "beta": 107.48}, "sites": [["As", "4e", 0.053, 0.1288, 0.2786], ["As", "4e", 0.288, 0.673, 0.9832], ["Se", "4e", 0.1803, 0.0825, 0.6633], ["S", "4e", 0.0603, 0.7044, 0.5987], ["S", "4e", 0.3688, 0.6313, 0.3831]], "relaxed_in": "r²SCAN+rVV10", "starting_structure": "a calculated one from the Materials Project"}, "values": {"host_band_gap_eV": 1.79, "stable_charges": [1, 0, -1], "transition_levels": [{"charges": "+1/0", "above_valence_band_eV": 0.34, "below_conduction_band_eV": 1.45}, {"charges": "0/-1", "above_valence_band_eV": 0.73, "below_conduction_band_eV": 1.07}], "formation_energy_with_fermi_level_at_valence_band_top_eV": {"+1": 0.73, "0": 1.07, "-1": 1.8}, "formation_energy_with_fermi_level_in_mid_gap_eV": 0.91, "growth_for_these_energies": {"favours_the_defect": "most", "chemical_potentials_from_elements_at_0_K_eV": {"Ge": -0.78, "As": -0.12}, "in_equilibrium_with": ["the phases into which the crystal would decompose, in its place", "solid As₂S₃ from the Materials Project", "solid As₄S₄ from the Materials Project", "solid GeS₂ from the Materials Project"]}, "unpaired_electrons": {"+1": 0, "0": 1, "-1": 0}, "capture_of_a_carrier": {"charge_before": 0, "captures": "electron", "zero_phonon_line_eV": 1.07, "relaxation_energy_eV": 0.35, "mean_phonon_energy_meV": 30, "huang_rhys_factor": 11.8, "classical_barrier_to_nonradiative_capture_eV": 0.37, "emission_peak_if_radiative_eV": 0.72, "emission_width_at_300_K_eV": 0.33}}, "ground_state": {"method": "r²SCAN+rVV10", "program": "our DFT code", "energy_above_hull_meV_per_atom": 20, "magnetic_order": "none"}, "notes_on_the_results": {"notes": ["Charges from +1 to −1 were calculated, in a supercell of 60 atoms whose images lie 9.5 Å apart. There, at one mean-value k-point, away from Γ, VASP relaxed ten defect structures with PBEsol, and then, with r²SCAN+rVV10, the best at each charge that the defect held. A relaxation stops, often at its first step in the second functional, once it is predicted to gain under 4 meV more in the first or 8 meV in the second, and that gain is counted. One that runs out of steps may have up to 50 meV left. The size correction (after Kumagai and Oba) uses a static permittivity of 7.8 to 15.4 by axis. Of two sites it is on the one that is lowest at a charge of −1, by 0.08 eV in PBEsol. Its other charges were started only there, and on another site its levels may differ.", "Aligned by the mean electrostatic potential, HSE06's valence-band top lies 0.31 eV below r²SCAN+rVV10's, and its conduction-band bottom 0.25 eV above r²SCAN+rVV10's, whose gap is 1.23 eV with the supercell's settings. Unless it is said below, a deep level stays put while those edges move, so its depth changes by that edge's shift.", "At a charge of −1, it has 2 S at 2.36 to 2.38 Å and 1 Se at 2.55 Å, where As had 2 S at 2.26 to 2.29 Å and 1 Se at 2.45 Å. At a charge of 0, with one unpaired electron and 60% of the atoms' spin on one Ge, one S and one Se, it has 2 S at 2.26 to 2.31 Å and 1 Se at 2.44 Å, where As had 2 S at 2.26 to 2.29 Å and 1 Se at 2.45 Å. At a charge of +1, it has 2 S at 2.20 to 2.26 Å and 2 Se at 2.37 to 2.54 Å, where As had 2 S at 2.26 to 2.29 Å and 1 Se at 2.45 Å, and lies 0.8 Å off the site, and one Se atom has moved 0.8 Å towards the defect's site.", "These energies put the crystal 12 meV per atom above its competing phases of other formulas, which is within the functional's error, so it is taken as level with them, which narrows the chemical potentials' range or fixes them.", "At a charge of 0 the defect can capture an electron from the conduction-band bottom, which frees 1.07 eV. The atoms then move, by 3.6 amu^½ Å in mass-weighted distance, and give 0.35 eV to phonons, so the emission peaks at 0.72 eV. Of that relaxation, 0.06 eV is the correction for the cell's size, mostly for the ions' polarisation beyond it. The motion and its forces are only those within the cell. By the forces that set off that motion, the phonons' mean energy is 30 meV, and so the Huang–Rhys factor is 12. That makes the band 0.24 eV wide at half its height in the cold, and 0.33 eV at 300 K. The two states' parabolas cross 0.37 eV up, which is the classical barrier to capture without light. Any error in HSE06's gap passes into these energies. Stiff modes rule the phonons' mean energy, so the Huang–Rhys factor is a lower bound. In our tests in GaN, this method's emission peaks were 0.15 to 0.9 eV too low.", "The remaining notes are on the crystal's structure and ground state.", "The crystal's relaxation moved far from the starting structure.", "The crystal lies 20 meV per atom above another structure of this formula, one from our own calculations in space group P2_1/c too but with its atoms arranged differently."], "on_the_method": {"known_error": "Twenty donors' levels were 0.15 eV from measured ones on average, but the seven deeper than 0.1 eV were 0.4 off and the worst 1.4; formation energies were 0.5 eV off for Schottky and Frenkel pairs, nearly all in halides, and a like calculation of neutral oxygen vacancies was 0.8 eV off."}}, "run_times": {"this_property": ["Our DFT code, r²SCAN single point (20 atoms, 20 k-points): 13 s on 4 vCPUs (AMD EPYC).", "Our DFT code, r²SCAN single point (20 atoms, 84 k-points): 14 s on 16 vCPUs (AMD EPYC).", "Our DFT code, r²SCAN single point with band energies, 2 runs (20 atoms, 20 k-points): 9 s (bands at 19 k-points) and 15 s (bands at 63 k-points) on 16 vCPUs (AMD EPYC).", "Our DFT code, HSE06 single point with band energies (20 atoms, 45 k-points, bands at 2 k-points): 3.9 min on 32 vCPUs (AMD EPYC).", "Our DFT code, r²SCAN single point with band energies (20 atoms, 48 k-points, bands at 4 k-points): 9 s on 16 vCPUs (AMD EPYC).", "Our DFT code, r²SCAN DFPT Γ-point phonons, permittivity and Born charges with their ground state (20 atoms, 48 k-points, further k-points of its own for the field's response): 2.5 min on 16 vCPUs (AMD EPYC).", "pydefect, finite-size charge corrections, 18 runs: 2 to 4 s each on 4 vCPUs (AMD EPYC), summing to 50 s.", "Its runs, timed or not, include those on the perfect crystal, and any on an element, but not those behind its hull of competing phases."]}}